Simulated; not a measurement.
{"formula": "AgAl(SeO4)2", "space_group": "C2/m", "property": "shifts of the vibrations at Γ with pressure", "method": {"name": "harmonic modes at Γ, from force constants by perturbation theory in r²SCAN, in cells with 2% less and more volume, with the shape and atoms relaxed", "program": "The DFT code, with our own scripts for the modes and their slopes", "known_error": "In our tests on 14 insulators without moments, half of 62 measured slopes, all under 10 cm⁻¹ per GPa, were met within 0.4, and nine in ten within 1.1."}, "notes": ["A Grüneisen parameter is −d ln ν/d ln V, and a slope is that times the frequency over the bulk modulus, both at zero pressure and 0 K.", "Under 50 cm⁻¹ neither a Grüneisen parameter nor a slope counts as a value, since a small error in the forces can change them much.", "In our tests, two codes' Grüneisen parameters differed by up to 0.15 for lines above 170 cm⁻¹, and mostly by up to 0.4 for those from 90 to 150, and none under 90 was compared. For a line near 90 cm⁻¹ that pressure softens fast, they were −5.9 and −4.4.", "Polar modes are taken at their transverse frequencies.", "The cell's angles change too, so the axes' changes needn't add up to the volume's.", "Wavevectors q are in the reciprocal axes of the conventional cell.", "The remaining notes are on the crystal's structure and ground state.", "r²SCAN puts Cu's and Ag's filled d levels too high, so such a compound's gap is typically 0.8 to 1.5 eV too narrow, and can close."], "caution": "Some of these results are doubtful; see the notes after them.", "structure": {"cell": {"a": 8.101, "b": 5.314, "c": 7.237, "beta": 87.74}, "sites": [["Ag", "2a", 0, 0, 0], ["Al", "2c", 0, 0, 0.5], ["Se", "4i", 0.3627, 0, 0.2863], ["O", "4i", 0.2276, 0, 0.4617], ["O", "4i", 0.2903, 0, 0.0822], ["O", "8j", 0.0172, 0.2488, 0.6905]], "relaxed_in": "r²SCAN", "starting_structure": "a calculated one, made by putting other elements into a structure from the Materials Project or the Crystallography Open Database and relaxing it with the learned potential PET-OMat"}, "values": {"highest_mode_slope_cm-1_per_GPa": 4.9, "highest_mode_gruneisen_parameter": 0.19, "least_gruneisen_parameter_of_modes_from_50_cm-1": -2.4, "modes": [{"frequency_cm-1": 48, "symmetry": "Au", "allowed_in": "infrared", "gruneisen_parameter": null, "slope_cm-1_per_GPa": null, "kinetic_energy_and_motion": "Ag 72%"}, {"frequency_cm-1": 73, "symmetry": "Bu", "allowed_in": "infrared", "gruneisen_parameter": -2.4, "slope_cm-1_per_GPa": -4.8, "kinetic_energy_and_motion": "Ag 73%"}, {"frequency_cm-1": 75, "symmetry": "Bg", "allowed_in": "Raman", "gruneisen_parameter": 3.6, "slope_cm-1_per_GPa": 7.4, "kinetic_energy_and_motion": "O 97%; turns SeO₄ groups"}, {"frequency_cm-1": 108, "symmetry": "Bu", "allowed_in": "infrared", "gruneisen_parameter": 3.0, "slope_cm-1_per_GPa": 8.8, "kinetic_energy_and_motion": "Ag 70%, O 15%"}, {"frequency_cm-1": 128, "symmetry": "Ag", "allowed_in": "Raman", "gruneisen_parameter": 0.6, "slope_cm-1_per_GPa": 2.2, "kinetic_energy_and_motion": "Se 51%, O 49%; shifts SeO₄ groups"}, {"frequency_cm-1": 136, "symmetry": "Au", "allowed_in": "infrared", "gruneisen_parameter": 0.9, "slope_cm-1_per_GPa": 3.2, "kinetic_energy_and_motion": "O 95%; turns SeO₄ groups"}, {"frequency_cm-1": 152, "symmetry": "Bg", "allowed_in": "Raman", "gruneisen_parameter": 0.8, "slope_cm-1_per_GPa": 3.5, "kinetic_energy_and_motion": "O 50%, Se 50%; shifts SeO₄ groups"}, {"frequency_cm-1": 159, "symmetry": "Ag", "allowed_in": "Raman", "gruneisen_parameter": 0.6, "slope_cm-1_per_GPa": 2.4, "kinetic_energy_and_motion": "Se 51%, O 49%; shifts SeO₄ groups"}, {"frequency_cm-1": 215, "symmetry": "Au", "allowed_in": "infrared", "gruneisen_parameter": 0.48, "slope_cm-1_per_GPa": 2.8, "kinetic_energy_and_motion": "O 99%; turns SeO₄ groups"}, {"frequency_cm-1": 216, "symmetry": "Bu", "allowed_in": "infrared", "gruneisen_parameter": 0.11, "slope_cm-1_per_GPa": 0.6, "kinetic_energy_and_motion": "O 87%; turns SeO₄ groups"}, {"frequency_cm-1": 253, "symmetry": "Bg", "allowed_in": "Raman", "gruneisen_parameter": 0.81, "slope_cm-1_per_GPa": 5.6, "kinetic_energy_and_motion": "O 97%; turns SeO₄ groups"}, {"frequency_cm-1": 296, "symmetry": "Ag", "allowed_in": "Raman", "gruneisen_parameter": 0.36, "slope_cm-1_per_GPa": 2.9, "kinetic_energy_and_motion": "O 72%, Se 28%"}, {"frequency_cm-1": 304, "symmetry": "Au", "allowed_in": "infrared", "gruneisen_parameter": 0.35, "slope_cm-1_per_GPa": 2.9, "kinetic_energy_and_motion": "O 57%, Al 36%; bends SeO₄ groups"}, {"frequency_cm-1": 325, "symmetry": "Bu", "allowed_in": "infrared", "gruneisen_parameter": 0.25, "slope_cm-1_per_GPa": 2.2, "kinetic_energy_and_motion": "O 55%, Al 41%"}, {"frequency_cm-1": 340, "symmetry": "Bu", "allowed_in": "infrared", "gruneisen_parameter": 0.12, "slope_cm-1_per_GPa": 1.1, "kinetic_energy_and_motion": "O 63%, Al 21%, Se 16%; bends SeO₄ groups"}, {"frequency_cm-1": 366, "symmetry": "Ag", "allowed_in": "Raman", "gruneisen_parameter": 0.32, "slope_cm-1_per_GPa": 3.2, "kinetic_energy_and_motion": "O 98%; bends SeO₄ groups"}, {"frequency_cm-1": 377, "symmetry": "Bg", "allowed_in": "Raman", "gruneisen_parameter": 0.1, "slope_cm-1_per_GPa": 1.0, "kinetic_energy_and_motion": "O 79%, Se 21%; bends SeO₄ groups"}, {"frequency_cm-1": 390, "symmetry": "Bu", "allowed_in": "infrared", "gruneisen_parameter": 0.09, "slope_cm-1_per_GPa": 1.0, "kinetic_energy_and_motion": "O 65%, Se 26%; bends SeO₄ groups"}, {"frequency_cm-1": 391, "symmetry": "Au", "allowed_in": "infrared", "gruneisen_parameter": 0.43, "slope_cm-1_per_GPa": 4.5, "kinetic_energy_and_motion": "O 68%, Al 20%; bends SeO₄ groups"}, {"frequency_cm-1": 408, "symmetry": "Ag", "allowed_in": "Raman", "gruneisen_parameter": 0.35, "slope_cm-1_per_GPa": 4.0, "kinetic_energy_and_motion": "O 81%, Se 19%; bends SeO₄ groups"}, {"frequency_cm-1": 418, "symmetry": "Bg", "allowed_in": "Raman", "gruneisen_parameter": 0.46, "slope_cm-1_per_GPa": 5.2, "kinetic_energy_and_motion": "O 95%; bends SeO₄ groups"}, {"frequency_cm-1": 460, "symmetry": "Au", "allowed_in": "infrared", "gruneisen_parameter": 0.49, "slope_cm-1_per_GPa": 6.2, "kinetic_energy_and_motion": "O 55%, Al 32%; stretches Al–O"}, {"frequency_cm-1": 491, "symmetry": "Bu", "allowed_in": "infrared", "gruneisen_parameter": 0.52, "slope_cm-1_per_GPa": 7.0, "kinetic_energy_and_motion": "Al 69%, O 30%; stretches Al–O"}, {"frequency_cm-1": 521, "symmetry": "Ag", "allowed_in": "Raman", "gruneisen_parameter": 0.37, "slope_cm-1_per_GPa": 5.3, "kinetic_energy_and_motion": "O 90%; bends SeO₄ groups"}, {"frequency_cm-1": 542, "symmetry": "Bu", "allowed_in": "infrared", "gruneisen_parameter": 0.41, "slope_cm-1_per_GPa": 6.0, "kinetic_energy_and_motion": "O 52%, Al 32%, Se 16%; bends SeO₄ groups"}, {"frequency_cm-1": 788, "symmetry": "Bg", "allowed_in": "Raman", "gruneisen_parameter": 0.13, "slope_cm-1_per_GPa": 2.9, "kinetic_energy_and_motion": "O 82%, Se 18%; stretches Se–O antisymmetrically"}, {"frequency_cm-1": 808, "symmetry": "Au", "allowed_in": "infrared", "gruneisen_parameter": 0.1, "slope_cm-1_per_GPa": 2.3, "kinetic_energy_and_motion": "O 81%, Se 19%; stretches Se–O antisymmetrically"}, {"frequency_cm-1": 835, "symmetry": "Ag", "allowed_in": "Raman", "gruneisen_parameter": 0.1, "slope_cm-1_per_GPa": 2.4, "kinetic_energy_and_motion": "O 85%, Se 15%; stretches Se–O antisymmetrically"}, {"frequency_cm-1": 850, "symmetry": "Bu", "allowed_in": "infrared", "gruneisen_parameter": 0.14, "slope_cm-1_per_GPa": 3.2, "kinetic_energy_and_motion": "O 89%; stretches Se–O"}, {"frequency_cm-1": 903, "symmetry": "Ag", "allowed_in": "Raman", "gruneisen_parameter": 0.11, "slope_cm-1_per_GPa": 2.6, "kinetic_energy_and_motion": "O 98%; stretches Se–O symmetrically"}, {"frequency_cm-1": 911, "symmetry": "Bu", "allowed_in": "infrared", "gruneisen_parameter": 0.1, "slope_cm-1_per_GPa": 2.4, "kinetic_energy_and_motion": "O 92%; stretches Se–O"}, {"frequency_cm-1": 930, "symmetry": "Bu", "allowed_in": "infrared", "gruneisen_parameter": 0.22, "slope_cm-1_per_GPa": 5.5, "kinetic_energy_and_motion": "O 80%, Se 20%; stretches Se–O antisymmetrically"}, {"frequency_cm-1": 970, "symmetry": "Ag", "allowed_in": "Raman", "gruneisen_parameter": 0.19, "slope_cm-1_per_GPa": 4.9, "kinetic_energy_and_motion": "O 78%, Se 22%; stretches Se–O antisymmetrically"}], "bulk_modulus_GPa": 37, "percent_change_of_axes_for_1_percent_of_volume": {"a": 0.32, "b": 0.03, "c": 0.62}}, "ground_state": {"method": "r²SCAN", "program": "dft", "energy_above_hull_meV_per_atom": 0, "magnetic_order": "none"}, "notes_on_the_results": {"notes": ["Its harmonic spectrum, by frozen waves, has a mode of 20i cm⁻¹ at q = (1/2, 0, 1/4), so the crystal may distort at 0 K, and all of this is for the undistorted structure."]}, "run_times": {"this_property": ["r²SCAN relaxation in a fixed cell, 7 runs (12 atoms, 240 k-points): from 11 s (2 steps) to 20 s (5 steps) on 16 vCPUs (AMD EPYC), summing to 1.9 min.", "r²SCAN DFPT Γ-point phonons with their ground state, 3 runs (12 atoms, 96 k-points): 23 to 33 s each on 16 vCPUs (Intel Xeon), summing to 82 s.", "Together these used 53 vCPU-minutes."]}}